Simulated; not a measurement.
{"formula": "B6P", "space_group": "R-3m", "property": "point defect", "of": {"defect": "S on P's site"}, "method": {"name": "r²SCAN supercell at one k-point, searched from several starting structures in PBEsol, corrected for its size, and set against HSE06's band edges", "program": "VASP 6.6.1, with our DFT code for the band edges and the permittivity, and pydefect 0.10.1 for the correction"}, "notes": ["Charges from +1 to −1 were calculated, in a supercell of 112 atoms whose images lie 10.5 Å apart. There, at one mean-value k-point, away from Γ, VASP relaxed eleven defect structures with PBEsol, and then, with r²SCAN, the best at each charge that the defect held. A relaxation stops, often at its first step in the second functional, once it is predicted to gain under 4 meV more in the first or 8 meV in the second, and that gain is counted. One that runs out of steps may have up to 50 meV left. The size correction (after Kumagai and Oba) uses a static permittivity of 7.5 to 7.7 by axis.", "The remaining notes are on the crystal's structure and ground state.", "The gap in r²SCAN is typically 20 to 30% too narrow, by our tests."], "caution": "Some of these results are doubtful; see the notes after them.", "values": {"host_band_gap_eV": 3.22, "stable_charges": [1, 0, -1], "transition_levels": [{"charges": "+1/0", "above_valence_band_eV": 1.74, "below_conduction_band_eV": 1.48}, {"charges": "0/-1", "above_valence_band_eV": 2.92, "below_conduction_band_eV": 0.29}], "formation_energy_with_fermi_level_at_valence_band_top_eV": {"+1": -0.5, "0": 1.24, "-1": 4.16}, "formation_energy_with_fermi_level_in_mid_gap_eV": 1.11, "growth_for_these_energies": {"favours_the_defect": "most", "chemical_potentials_from_elements_at_0_K_eV": {"S": -0.71, "P": -0.81}, "in_equilibrium_with": ["solid B₆S from our own calculations"]}, "unpaired_electrons": {"+1": 0, "0": 1, "-1": 0}, "capture_of_a_carrier": {"charge_before": 0, "captures": "hole", "zero_phonon_line_eV": 1.74, "relaxation_energy_eV": 0.4, "mean_phonon_energy_meV": 39, "huang_rhys_factor": 10.2, "classical_barrier_to_nonradiative_capture_eV": 1.12, "emission_peak_if_radiative_eV": 1.34, "emission_width_at_300_K_eV": 0.37}}, "structure": {"cell": {"a": 5.98, "c": 11.829}, "sites": [["B", "18h", 0.1046, 0.8954, 0.3826], ["B", "18h", 0.1555, 0.8445, 0.5284], ["P", "6c", 0, 0, 0.0949]], "relaxed_in": "r²SCAN", "starting_structure": "a calculated one from the Materials Project"}, "ground_state": {"method": "r²SCAN", "program": "our DFT code", "energy_above_hull_meV_per_atom": 0, "magnetic_order": "none"}, "notes_on_the_results": {"notes": ["Aligned by the mean electrostatic potential, HSE06's valence-band top lies 0.36 eV below r²SCAN's, and its conduction-band bottom 0.17 eV above r²SCAN's, whose gap is 2.68 eV with the supercell's settings. Unless it is said below, a deep level stays put while those edges move, so its depth changes by that edge's shift.", "At a charge of +1, it has 3 B at 1.92 Å and 1 P at 2.32 Å, where P had 3 B at 1.91 Å and 1 P at 2.24 Å. At a charge of 0, with one unpaired electron and 49% of the atoms' spin on one P, it has 3 B at 1.88 Å, where P had 3 B at 1.91 Å and 1 P at 2.24 Å (of which 1 P is now 2.72 Å away). At a charge of −1, it has 3 B at 1.85 Å, where P had 3 B at 1.91 Å and 1 P at 2.24 Å (of which 1 P is now 2.88 Å away), and lies 0.3 Å off the site.", "At a charge of 0 the defect can capture a hole from the valence-band top, which frees 1.74 eV. The atoms then move, by 1.7 amu^½ Å in mass-weighted distance, and give 0.40 eV to phonons, so the emission peaks at 1.34 eV. By the forces that set off that motion, the phonons' mean energy is 39 meV, and so the Huang–Rhys factor is 10. That makes the band 0.30 eV wide at half its height in the cold, and 0.37 eV at 300 K. The two states' parabolas cross 1.1 eV up, which is the classical barrier to capture without light. Any error in HSE06's gap passes into these energies. Stiff modes rule the phonons' mean energy, so the Huang–Rhys factor is a lower bound. In our tests in GaN, this method's emission peaks were 0.15 to 0.9 eV too low.", "With the Fermi level less than 0.50 eV above the valence-band top its energy is below zero, so it would form until it had pushed the Fermi level back.", "Only the nearest neighbours are listed, so longer bonds may be left out. HSE06 often makes so wide a gap too narrow, by a few tenths of an eV or, in the widest, by over 2 eV, so levels may lie further from one edge or both than is given, and one just inside the true gap may be missed. The edges' error also passes into the formation energies of charged states, and of those with a shallow or localised carrier."], "on_the_method": {"known_error": "Twenty donors' levels were 0.15 eV from measured ones on average, but the seven deeper than 0.1 eV were 0.4 off and the worst 1.4; formation energies were 0.5 eV off for Schottky and Frenkel pairs, nearly all in halides, and a like calculation of neutral oxygen vacancies was 0.8 eV off."}}, "run_times": {"this_property": ["Our DFT code, r²SCAN single point (14 atoms, 80 k-points): 5 s on 4 vCPUs (Intel Xeon 6975P-C).", "Our DFT code, HSE06 single point with band energies (14 atoms, 80 k-points, bands at 4 k-points): 27 s on 16 vCPUs (AMD EPYC).", "Our DFT code, r²SCAN single point with band energies (14 atoms, 175 k-points, bands at 4 k-points): 13 s on 4 vCPUs (AMD EPYC 7571).", "Our DFT code, r²SCAN DFPT Γ-point phonons, permittivity and Born charges with their ground state (14 atoms, 5×5×5 k-mesh, further k-points of its own for the field's response): 17 s on 16 vCPUs (AMD EPYC).", "pydefect, finite-size charge corrections, 13 runs: 2 to 3 s each on 4 vCPUs (AMD EPYC), summing to 33 s.", "Its runs, timed or not, include those on the perfect crystal, and any on an element, but not those behind its hull of competing phases."]}}